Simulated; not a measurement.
{"material": "amorphous SiO₂/largely crystalline HfO₂ with an oxide layer of 50% Ce and 50% Sr", "family": "dipole layers between amorphous silica and largely crystalline hafnia", "design": {"dopant": "Sr", "codopant": "Ce", "share": 50}, "added_cations_1e14_per_cm2": {"Ce": 3.63, "Sr": 3.63}, "method": "Learned potentials made this structure. NEP89 quenched the two films, and PET-MAD relaxed them, and then, with every mass set to 25 u, melted the middle of the stack at 5000 K, held it at 3200 K for 4.5 ps, cooled it to 1400 K in 9 ps and then to 100 K, and relaxed it. r²SCAN at 500 eV (PAW, Γ point, dipole correction) then relaxed it for up to 12 steps, towards 0.12 eV/Å. Atoms tagged 0 stayed where the potentials put them, and those tagged 2 moved as one body. The undoped stacks' and crystalline oxides' values were calculated beforehand in the DFT code, with the same PAW files. A threshold shift is the vacuum step of a blank, which is the same stack with a layer of HfO₂, less this stack's.", "check_against_measurements": "This method missed its check: for six elements, differences between mean shifts were 0.32 V off, where 0.25 was allowed and predicting no change gives 0.44. That supports a large change's direction, and not its size. The other quantities are unchecked. No measured shift was compared for Ce. Measured with Sr alone, in other stacks: the most negative of five caps of unknown dose (Kirsch et al., Applied Physics Letters, 2008), whose shifts were 0.25 to 0.6 V in size (Sivasubramani et al., VLSI Symposium 2007).", "limits": "There is no silicon channel, gate metal or fixed charge, and the layer was put at the interface by hand. The potentials have no explicit long-range electrostatics. PET-MAD's energies favour large dipoles more than r²SCAN's do, so it probably exaggerates differences between layers. The slab's free faces can set its gap. The melt's height is fixed by an assumed volume for each oxide, which the added thickness mostly repeats.", "note": "This is one small glass. Its step scatters from glass to glass by 0.6 to 1.2 V, depending on the layer, so only the mean of many is a prediction. A state's shares are as the DFT code divides it among the atoms, and another division would give other shares.", "zero_of_the_shifts": "The blank only adds HfO₂ to HfO₂, which should shift nothing, yet its vacuum step lies 0.26 ± 0.05 V from that of the stack with no layer, for an unknown cause. So the zero of these shifts is unsure by about that much, and those from the blank were mostly more negative than the measured ones.", "threshold_shift_of_all_cells_V": {"mean": -0.709, "standard_error": 0.071, "cells": 123, "mean_from_the_stack_with_no_layer": -0.44}, "r2SCAN": {"vacuum_step_hafnia_less_silica_eV": 0.019, "slab_gap_eV": 0.946, "highest_filled_state_shares": {"Si": 0.0, "O": 0.94, "Hf": 0.06, "Ce": 0.0, "Sr": 0.0}, "lowest_empty_state_shares": {"Si": 0.0, "O": 0.04, "Hf": 0.0, "Ce": 0.96, "Sr": 0.0}, "threshold_shift_V": -2.041, "largest_force_left_eV_per_angstrom": 0.098, "dopants": {"Ce": {"effective_coordination_number": 4.93, "oxygen_bond_angstrom": 2.233, "share_of_its_oxygens_on_Si": 0.4, "share_of_its_oxygens_on_Hf": 0.55}, "Sr": {"effective_coordination_number": 5.26, "oxygen_bond_angstrom": 2.546, "share_of_its_oxygens_on_Si": 0.3, "share_of_its_oxygens_on_Hf": 0.7}}, "Si_O_Si_bridges": 42, "oxygens_on_one_Si": 12, "O_O_bonds": 0}, "structure_from_the_learned_potentials": {"cell_angstrom": [10.5, 10.5, 29.0], "elements": "Si O Si O Si O Si Si O O O Si O Si O O O Si O O O O Si O Si O O O O Si O O O O O O Si Si Si Si Si O O O O O Si O O O O O O O O O Si O O O Si Si O O O Si O Si O O Si Si O O Hf Hf O O Hf O Hf O O O O Hf Hf O Hf O Hf O O Hf O O O O O Hf O Hf O O O O Hf O O O O Hf O O Hf O O Hf Hf O O Hf O Hf Hf O Hf O O O Hf O O O Hf O O O O O O Hf Hf O O O Ce O O Ce Ce Ce O O Sr Sr O Sr O O O Sr O O", "tags": "01010000111111011111110110011001001011101000011110000010000101001101001012122112212112211222111221112121111122121111221112221212122122122212122211111111111111111111", "positions_angstrom": [[3.743, 9.258, 7.129], [7.337, 5.762, 10.821], [0.996, 9.025, 6.288], [3.922, 1.018, 14.36], [5.669, 6.847, 7.296], [3.729, 0.395, 7.343], [1.188, 6.043, 5.969], [9.689, 3.949, 5.737], [7.783, 9.7, 12.302], [2.234, 7.521, 12.44], [8.759, 1.805, 15.668], [8.745, 1.279, 9.234], [1.189, 7.518, 10.062], [1.232, 3.567, 10.495], [6.398, 7.084, 8.721], [7.758, 6.622, 13.451], [3.523, 1.567, 10.578], [8.021, 0.216, 13.614], [0.097, 4.499, 9.81], [9.019, 10.45, 10.108], [5.345, 3.051, 14.618], [0.857, 1.949, 10.606], [3.985, 4.706, 6.09], [6.267, 2.089, 11.772], [3.2, 10.281, 13.559], [5.349, 4.508, 5.164], [6.988, 3.467, 6.998], [8.526, 2.454, 10.348], [5.576, 5.447, 12.748], [10.188, 5.199, 8.403], [9.614, 4.097, 7.364], [10.255, 8.744, 11.818], [8.946, 6.193, 8.687], [3.477, 3.138, 6.328], [1.816, 3.914, 11.956], [4.702, 2.614, 8.41], [5.384, 1.471, 14.946], [7.228, 5.526, 12.45], [3.829, 2.994, 9.699], [4.295, 1.884, 7.026], [7.815, 2.553, 11.862], [2.595, 9.152, 5.98], [4.532, 5.652, 7.34], [8.241, 4.316, 5.032], [0.747, 9.041, 7.899], [2.378, 3.558, 9.301], [0.804, 7.456, 11.682], [3.173, 5.135, 13.887], [0.054, 6.178, 12.305], [8.18, 1.117, 5.994], [0.695, 7.567, 5.621], [9.844, 1.242, 8.003], [0.072, 10.287, 5.8], [0.232, 5.026, 5.151], [1.824, 10.064, 10.112], [2.716, 5.594, 5.565], [6.854, 4.629, 5.846], [5.634, 1.477, 6.213], [7.288, 1.22, 8.404], [6.523, 0.562, 14.193], [9.772, 1.103, 6.352], [8.87, 9.229, 11.163], [5.046, 8.304, 6.793], [3.22, 8.6, 8.522], [7.93, 4.025, 12.549], [7.72, 6.725, 9.614], [6.85, 6.189, 6.356], [1.716, 8.761, 9.171], [0.929, 5.877, 7.58], [10.278, 2.436, 5.553], [2.022, 0.892, 10.977], [7.044, 1.832, 6.908], [9.207, 10.122, 17.84], [3.15, 3.028, 21.956], [8.316, 3.522, 16.491], [1.901, 6.52, 23.542], [6.004, 4.775, 23.966], [2.33, 6.552, 17.647], [5.784, 8.496, 18.505], [0.754, 4.771, 23.968], [1.901, 3.022, 23.542], [4.295, 1.355, 20.272], [8.399, 3.022, 21.956], [1.8, 1.563, 19.195], [9.368, 1.276, 20.253], [9.813, 8.27, 22.438], [7.151, 3.023, 23.542], [7.552, 5.131, 19.416], [2.979, 3.006, 19.821], [0.757, 8.271, 23.962], [4.563, 8.274, 22.438], [5.678, 10.024, 22.152], [4.308, 4.804, 20.32], [5.601, 1.422, 18.624], [4.297, 3.131, 18.224], [0.756, 1.273, 23.965], [8.398, 6.526, 21.955], [7.676, 1.918, 17.964], [6.704, 10.332, 19.269], [0.724, 5.138, 17.635], [3.197, 4.776, 23.914], [5.791, 4.656, 18.813], [0.427, 6.519, 22.152], [2.496, 9.295, 14.593], [9.422, 4.817, 15.414], [9.773, 8.354, 20.366], [8.607, 9.887, 19.759], [0.739, 6.962, 15.379], [0.429, 3.023, 22.152], [3.148, 10.022, 21.954], [6.528, 4.405, 16.928], [9.814, 4.771, 22.439], [1.895, 8.049, 19.874], [6.472, 2.92, 19.765], [2.151, 8.079, 16.238], [9.735, 3.545, 17.964], [8.448, 1.276, 23.913], [1.9, 10.021, 23.539], [7.773, 0.202, 16.589], [1.891, 4.662, 19.249], [4.335, 9.471, 12.702], [9.814, 1.273, 22.438], [6.006, 1.273, 23.967], [7.15, 6.524, 23.541], [8.52, 3.094, 19.748], [3.198, 8.273, 23.912], [3.176, 6.561, 19.652], [3.198, 1.274, 23.907], [7.476, 7.954, 19.427], [8.445, 4.774, 23.91], [4.563, 4.774, 22.439], [9.751, 4.711, 20.38], [8.449, 8.273, 23.914], [8.398, 10.024, 21.956], [8.936, 6.556, 19.77], [5.677, 3.023, 22.153], [3.148, 6.523, 21.955], [6.006, 8.276, 23.965], [4.927, 6.509, 18.344], [0.425, 10.022, 22.152], [4.443, 8.2, 20.226], [4.566, 1.273, 22.436], [7.152, 10.023, 23.543], [5.677, 6.525, 22.151], [1.719, 9.573, 17.431], [9.777, 6.472, 17.962], [2.696, 9.921, 19.56], [8.639, 1.52, 12.859], [8.093, 8.153, 10.269], [0.732, 5.107, 14.099], [4.279, 3.638, 12.707], [4.083, 7.236, 13.463], [1.529, 4.192, 16.048], [4.424, 10.052, 18.234], [0.496, 1.206, 17.188], [5.656, 10.484, 10.946], [5.74, 1.151, 16.495], [8.638, 7.359, 15.569], [4.568, 4.023, 10.65], [2.152, 0.531, 12.541], [3.955, 7.265, 15.49], [4.008, 4.8, 16.192], [6.812, 8.871, 16.792], [8.696, 9.877, 14.816]]}, "structure_after_r2SCAN": {"cell_angstrom": [10.5, 10.5, 29.0], "elements": "Si O Si O Si O Si Si O O O Si O Si O O O Si O O O O Si O Si O O O O Si O O O O O O Si Si Si Si Si O O O O O Si O O O O O O O O O Si O O O Si Si O O O Si O Si O O Si Si O O Hf Hf O O Hf O Hf O O O O Hf Hf O Hf O Hf O O Hf O O O O O Hf O Hf O O O O Hf O O O O Hf O O Hf O O Hf Hf O O Hf O Hf Hf O Hf O O O Hf O O O Hf O O O O O O Hf Hf O O O Ce O O Ce Ce Ce O O Sr Sr O Sr O O O Sr O O", "tags": "01010000111111011111110110011001001011101000011110000010000101001101001012122112212112211222111221112121111122121111221112221212122122122212122211111111111111111111", "positions_angstrom": [[3.743, 9.258, 7.129], [7.387, 5.89, 10.812], [0.996, 9.025, 6.288], [4.038, 1.203, 14.21], [5.669, 6.847, 7.296], [3.729, 0.395, 7.343], [1.188, 6.043, 5.969], [9.689, 3.949, 5.737], [7.777, 9.774, 12.194], [2.287, 7.707, 12.341], [8.892, 1.994, 15.359], [8.756, 1.361, 9.217], [1.176, 7.58, 10.034], [1.273, 3.639, 10.463], [6.398, 7.084, 8.721], [7.799, 6.774, 13.397], [3.526, 1.688, 10.558], [8.086, 0.35, 13.441], [0.107, 4.549, 9.819], [9.059, 10.577, 10.119], [5.441, 3.229, 14.47], [0.868, 2.034, 10.59], [3.985, 4.706, 6.09], [6.269, 2.276, 11.628], [3.343, 10.441, 13.42], [5.349, 4.508, 5.164], [6.988, 3.467, 6.998], [8.524, 2.618, 10.219], [5.619, 5.612, 12.672], [10.188, 5.199, 8.403], [9.614, 4.097, 7.364], [10.273, 8.838, 11.778], [8.946, 6.193, 8.687], [3.477, 3.138, 6.328], [1.935, 3.998, 11.883], [4.702, 2.614, 8.41], [5.524, 1.644, 14.782], [7.274, 5.66, 12.427], [3.825, 3.096, 9.656], [4.295, 1.884, 7.026], [7.822, 2.711, 11.74], [2.595, 9.152, 5.98], [4.532, 5.652, 7.34], [8.241, 4.316, 5.032], [0.747, 9.041, 7.899], [2.371, 3.617, 9.222], [0.832, 7.559, 11.657], [3.288, 5.333, 13.784], [0.124, 6.267, 12.266], [8.18, 1.117, 5.994], [0.695, 7.567, 5.621], [9.844, 1.242, 8.003], [0.072, 10.287, 5.8], [0.232, 5.026, 5.151], [1.858, 10.156, 10.061], [2.716, 5.594, 5.565], [6.854, 4.629, 5.846], [5.634, 1.477, 6.213], [7.288, 1.22, 8.404], [6.59, 0.734, 13.962], [9.772, 1.103, 6.352], [8.894, 9.305, 11.1], [5.046, 8.304, 6.793], [3.22, 8.6, 8.522], [7.931, 4.14, 12.505], [7.753, 6.803, 9.581], [6.85, 6.189, 6.356], [1.726, 8.816, 9.169], [0.929, 5.877, 7.58], [10.278, 2.436, 5.553], [2.041, 0.982, 10.943], [7.044, 1.832, 6.908], [9.539, 10.339, 17.597], [3.577, 3.264, 21.723], [8.548, 3.671, 16.279], [2.328, 6.756, 23.309], [6.431, 5.01, 23.733], [2.605, 6.706, 17.498], [6.103, 8.72, 18.302], [1.182, 5.007, 23.736], [2.329, 3.258, 23.309], [4.678, 1.58, 20.058], [8.826, 3.257, 21.723], [2.172, 1.819, 18.991], [9.745, 1.501, 19.993], [10.24, 8.506, 22.205], [7.578, 3.258, 23.31], [7.934, 5.347, 19.149], [3.375, 3.226, 19.642], [1.184, 8.507, 23.729], [4.991, 8.51, 22.205], [6.106, 10.26, 21.92], [4.74, 5.031, 20.107], [5.916, 1.649, 18.406], [4.638, 3.365, 18.015], [1.184, 1.508, 23.732], [8.825, 6.761, 21.722], [7.979, 2.145, 17.707], [7.082, 10.564, 18.937], [1.011, 5.254, 17.719], [3.625, 5.012, 23.681], [6.157, 4.887, 18.589], [0.854, 6.755, 21.92], [2.771, 9.396, 14.468], [9.611, 5.007, 15.183], [10.152, 8.599, 20.118], [8.962, 10.113, 19.538], [0.963, 7.208, 15.152], [0.856, 3.258, 21.919], [3.575, 10.258, 21.721], [6.808, 4.61, 16.673], [10.241, 5.006, 22.206], [2.286, 8.26, 19.682], [6.838, 3.146, 19.528], [2.346, 8.231, 16.154], [10.029, 3.699, 17.73], [8.876, 1.512, 23.681], [2.327, 10.257, 23.306], [8.045, 0.387, 16.424], [2.295, 4.911, 19.24], [4.42, 9.669, 12.474], [10.241, 1.509, 22.205], [6.433, 1.508, 23.734], [7.577, 6.759, 23.308], [8.873, 3.319, 19.535], [3.626, 8.508, 23.68], [3.566, 6.777, 19.485], [3.625, 1.51, 23.674], [7.819, 8.197, 19.215], [8.872, 5.01, 23.678], [4.991, 5.01, 22.206], [10.167, 4.953, 20.089], [8.876, 8.509, 23.681], [8.825, 10.26, 21.724], [9.262, 6.813, 19.572], [6.105, 3.259, 21.921], [3.576, 6.759, 21.722], [6.434, 8.511, 23.732], [5.259, 6.726, 18.112], [0.852, 10.257, 21.919], [4.836, 8.424, 20.019], [4.993, 1.508, 22.204], [7.579, 10.259, 23.31], [6.104, 6.76, 21.918], [1.999, 9.786, 17.279], [10.147, 6.683, 17.782], [3.032, 10.158, 19.398], [8.683, 1.629, 12.631], [8.166, 8.262, 10.127], [0.925, 5.275, 14.079], [4.34, 3.812, 12.609], [4.162, 7.451, 13.344], [1.747, 4.38, 16.05], [4.739, 10.258, 18.043], [0.828, 1.441, 17.027], [5.736, 10.672, 10.75], [5.965, 1.344, 16.301], [8.841, 7.537, 15.41], [4.572, 4.178, 10.532], [2.169, 0.641, 12.511], [4.157, 7.436, 15.355], [4.259, 5.023, 16.06], [7.091, 9.058, 16.569], [8.83, 10.044, 14.608]]}, "run_times": ["melt and quench of 2 cells with the learned potential PET-MAD, 64 runs (164 atoms): 2,319 to 6,924 s each on 4 vCPUs (AMD EPYC, Intel Xeon).", "r²SCAN relaxation, 128 runs (164 atoms): 512 to 8,379 s each on 16 vCPUs (AMD EPYC, Intel Xeon).", "HSE06 single point, 4 runs (164 atoms): 915 to 1,430 s each on 16 vCPUs (Intel Xeon)."]}